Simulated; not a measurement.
{"formula": "Ba6SrZr(BO3)6", "space_group": "R-3", "property": "Seebeck coefficient against doping and temperature", "of": {"carriers": "electrons"}, "method": {"name": "Boltzmann equation at a constant relaxation time, on HSE06's bands with spin–orbit coupling, as our own script fitted them to its levels and r²SCAN's", "program": "The DFT code and BoltzTraP2 26.3.1", "known_error": "In our only tests with gaps over 1 eV in r²SCAN, on three oxides and TiCoSb, whose gaps reach 2.2 eV, it fell short of all 14 measured coefficients, typically by a third."}, "notes": ["BoltzTraP2 interpolated the bands from 55 k-points that symmetry leaves distinct, and misses further points near the edges by about 2 meV.", "Each mass is that of one parabolic band with as many electrons and the same conductivity or Seebeck coefficient.", "The values without an axis are for grains of all orientations side by side.", "While one sign of carrier conducts, the coefficient depends on how the relaxation time changes with energy, and not on its length. The second set of values has scattering in proportion to the density of states, which in doped crystals missed measurements by more, nearly always falling short, and sometimes had the wrong sign.", "Doping only moves the Fermi level in the static crystal's bands, which is crude at 10²¹ per cm³. Phonon drag and polarons are left out, and whether the crystal can be so doped or so heated isn't calculated.", "The remaining notes are on the crystal's structure and ground state.", "The gap in r²SCAN is typically 20 to 30% too narrow, by our tests."], "caution": "Some of these results are doubtful; see the notes after them.", "structure": {"cell": {"a": 12.982, "c": 9.627}, "sites": [["Ba", "18f", 0.0371, 0.4678, 0.3092], ["Sr", "3a", 0, 0, 0], ["Zr", "3b", 0, 0, 0.5], ["B", "18f", 0.0596, 0.1925, 0.2433], ["O", "18f", 0.0092, 0.2575, 0.1995], ["O", "18f", 0.0377, 0.8692, 0.1605], ["O", "18f", 0.0423, 0.1517, 0.3822]], "relaxed_in": "r²SCAN", "starting_structure": "a calculated one from the Materials Cloud three-dimensional crystals database, as copied in the data set Massive Atomic Diversity"}, "values": {"net_doping_per_cm3": [1e+18, 1e+19, 1e+20, 1e+21], "seebeck_coefficient_microvolt_per_K": {"300 K": [-748, -550, -353, -163], "600 K": [-800, -602, -403, -203], "900 K": [-813, -615, -416, -214]}, "seebeck_coefficient_with_scattering_by_density_of_states_microvolt_per_K": {"300 K": [-646, -448, -252, -79], "600 K": [-760, -562, -364, -175], "900 K": [-796, -598, -400, -203]}, "seebeck_coefficient_by_axis_microvolt_per_K": {"a": {"300 K": [-746, -548, -351, -162], "600 K": [-801, -603, -404, -205], "900 K": [-815, -616, -418, -216]}, "c": {"300 K": [-751, -553, -355, -164], "600 K": [-799, -600, -402, -201], "900 K": [-811, -612, -413, -211]}}, "conductivity_over_relaxation_time_1e18_per_ohm_m_s": {"300 K": [0.0013, 0.013, 0.13, 1.0], "600 K": [0.00068, 0.0067, 0.067, 0.6], "900 K": [0.00048, 0.0048, 0.048, 0.44]}, "conductivity_over_relaxation_time_by_axis_1e18_per_ohm_m_s": {"a": {"300 K": [0.0012, 0.012, 0.12, 0.94], "600 K": [0.00063, 0.0063, 0.062, 0.56], "900 K": [0.00045, 0.0045, 0.045, 0.41]}, "c": {"300 K": [0.0015, 0.015, 0.14, 1.2], "600 K": [0.00076, 0.0076, 0.076, 0.68], "900 K": [0.00054, 0.0054, 0.053, 0.49]}}, "fermi_level_above_the_conduction_band_bottom_eV": {"300 K": [-0.17, -0.11, -0.05, 0.01], "600 K": [-0.4, -0.28, -0.16, -0.04], "900 K": [-0.64, -0.46, -0.28, -0.1]}, "conductivity_mass_in_electron_masses": {"300 K": [22, 22, 22, 28], "600 K": [42, 42, 42, 47], "900 K": [59, 59, 59, 64]}, "seebeck_mass_in_electron_masses": {"300 K": [7.2, 7.2, 7.2, 6.9], "600 K": [5.4, 5.4, 5.3, 4.9], "900 K": [4.0, 4.0, 3.9, 3.6]}, "highest_power_factor_over_relaxation_time_1e10_W_per_m_K2_s": {"300 K": 2.8, "600 K": 2.5, "900 K": 2.0}, "doping_at_that_power_factor_per_cm3": {"300 K": 7e+20, "600 K": 1e+21, "900 K": 1e+21}, "seebeck_coefficient_at_that_power_factor_microvolt_per_K": {"300 K": -194, "600 K": -203, "900 K": -214}, "gap_of_these_bands_eV": 5.86}, "ground_state": {"method": "r²SCAN", "program": "dft", "energy_above_hull_meV_per_atom": 0, "magnetic_order": "none"}, "notes_on_the_results": {"notes": ["The electrons are so heavy that they may hop rather than move in bands, which the calculation assumes.", "The bands are r²SCAN's, corrected by a fit to HSE06's own levels at 34 k-points. Near the edges the fit misses a point that is left out of it by about 2 meV, on average.", "The bands have a gap of 5.86 eV, against a gap of 4.68 eV in r²SCAN with spin–orbit coupling.", "Within 0.3 eV of their bottom, the conduction bands have minima at Γ (one valley), at Γ (one valley, 0.03 eV higher), at the zone-boundary point k = (0, 1, 0.5) (one valley, 0.04 eV higher) and at Γ (one valley, 0.08 eV higher). Here k is in the reciprocal axes of the conventional cell. Valleys with a barrier of under 15 meV between them count as one.", "The highest power factor is sought among the dopings of 10¹⁷ to 10²¹ per cm³ that give the coefficient the carriers' own sign, and leave the Fermi level within 0.5 eV of the gap. At 600 and 900 K it is still rising at one of those limits."]}, "run_times": {"this_property": ["r²SCAN+SOC single point with band energies, 4 runs (32 atoms, 3×3×3 k-mesh): from 18 s (bands at 4 k-points) to 61 s (bands at 55 k-points) on 16 vCPUs (AMD EPYC), summing to 2.3 min.", "Gaussian-process model of a hybrid's correction to the bands, 3 runs: 1 to 2 s each on 4 vCPUs (AMD EPYC), summing to 4 s.", "HSE06+SOC single point with band energies, 4 runs (32 atoms, 2×2×2 k-mesh, light settings): from 97 s (bands at 6 k-points) to 2.5 min (bands at 9 k-points) on 32 vCPUs (AMD EPYC), summing to 8.4 min.", "BoltzTraP2, band interpolation and Boltzmann transport (32 atoms, 22 bands, 55 irreducible k-points): 4 s on 4 vCPUs (AMD EPYC).", "BoltzTraP2, band interpolation and search for valleys (32 atoms, 22 bands, 55 irreducible k-points): 2 s on 4 vCPUs (AMD EPYC).", "Together these used 5.1 vCPU-hours."]}}